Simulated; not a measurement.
{"formula": "Co3InSn2", "space_group": "P6/mmm", "property": "electric field gradients and quadrupole couplings", "method": {"name": "r²SCAN", "program": "dft", "known_error": "In our tests on 74 crystals, none a known magnet or with a U, 83 quadrupole couplings lay typically 10% from the measured ones, but small ones can be far off, and in four salts with nearly degenerate d orbitals Fe's Mössbauer splittings were mostly 1.6 to 3 times too large."}, "notes": ["The gradients are for atoms at rest. Vzz is the tensor's principal value of largest size. A coupling is the size of eQVzz/h, for the isotope's tabulated quadrupole moment Q (Stone, IAEA, INDC(NDS)-0833, 2021).", "Spin–orbit coupling is left out, which can move the gradients at and beside In and Sn. In our tests it moved some heavy elements' by next to nothing, and Bi's in Bi₂Se₃ by over half.", "The remaining notes are on the crystal's structure and ground state.", "r²SCAN puts the magnetic metals Cr, Fe and Co too low in energy beside many of their compounds, so one that has been made can seem unstable, most of all where that element is among its competing phases. r²SCAN puts grey tin, the reference for Sn, about 0.1 eV per atom too far below white tin, the metal (against the real difference in Mehl et al., arXiv:2010.07168). So a metal's formation energy can be about 0.1 eV too high for each Sn atom, as our fit to measured intermetallics also finds, with a wide scatter. That changes its energy above the hull only where elemental Sn is a competing phase.", "r²SCAN can give a metal moments that are too large, or that the real one lacks, and can choose the wrong order."], "caution": "Some of these results are doubtful; see the notes after them.", "structure": {"cell": {"a": 5.305, "c": 4.227}, "sites": [["Co", "3f", 0.5, 0, 0], ["In", "1a", 0, 0, 0], ["Sn", "2d", "1/3", "2/3", 0.5]], "relaxed_in": "r²SCAN", "starting_structure": "a calculated one, made by putting other elements into a structure from the Materials Project or the Crystallography Open Database and relaxing it with the learned potential PET-OMat"}, "values": {"sites": {"Co": {"Vzz_1e21_V_per_m2": -3.62, "asymmetry": 0.98, "isotope": "59Co", "quadrupole_coupling_size_MHz": 36.7, "highest_NQR_line_MHz": 7.05}, "In": {"Vzz_1e21_V_per_m2": 37.5, "asymmetry": 0.1, "Vzz_axis": "along c", "isotope": "115In", "quadrupole_coupling_size_MHz": 700, "highest_NQR_line_MHz": 117}, "Sn": {"Vzz_1e21_V_per_m2": -20.6, "asymmetry": 0.17}}}, "ground_state": {"method": "r²SCAN", "program": "dft", "energy_above_hull_meV_per_atom": 34, "magnetic_order": "antiferromagnetic"}, "notes_on_the_results": {"notes": ["By Löwdin's projections, In's p orbital along the axis of Vzz holds 0.39 electrons, and the two across it 0.87 each on average. These counts move charge from anions to cations, so they compare only between sites with like neighbours, and to about 0.03 electron. In our tests such counts followed large changes of a gradient, but not always those of about 10%.", "At Co and Sn, a coarser mesh of k-points may change the gradient by up to a quarter, or by 0.04 × 10²¹ V/m² where it is small.", "The gradients are those of the magnetic state, whose order, uneven filling of the orbitals or slight distortion can give a site a gradient or an asymmetry that the structure's symmetry forbids. Where it makes a site's atoms differ, the largest is given. Vzz runs from −3.62 to +1.84 at Co. An NQR line leaves out the hyperfine field of that order, which would split it.", "Where the asymmetry is near 1, Vzz's sign and axis say little.", "The remaining notes are on the crystal's structure and ground state.", "In its magnetic order, a distortion strains the crystal by up to 1.4% and shifts atoms by up to 0.02 Å, which is averaged out in the structure that is given."]}, "run_times": {"this_property": ["r²SCAN single point with electric field gradients, 2 runs (12 atoms, spin-polarised): 31 s (480 k-points) and 60 s (1,008 k-points) on 16 vCPUs (AMD EPYC).", "r²SCAN single point (12 atoms, 480 k-points, spin-polarised): 35 s on 16 vCPUs (AMD EPYC).", "Together these used 34 vCPU-minutes."]}}